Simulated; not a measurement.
{"formula": "Li2In2SiS6", "space_group": "Cc", "property": "the gap and the moments in a hybrid functional", "method": {"name": "a hybrid functional, starting from the crystal as relaxed in r²SCAN", "program": "dft", "settings": {"hybrid": "r2SCAN0"}, "run_in": "r²SCAN0", "as_run": ["The DFT code calculated the crystal as relaxed in r²SCAN, with no atom moved, in r²SCAN0, which has 25% exact exchange at every range, with the rest of exchange and correlation from r²SCAN."], "in_general": "Bands and any moments are made self-consistent in the hybrid from the ground state's magnetic order, with atoms held and without spin–orbit coupling. The less a crystal screens, the more exact exchange it needs. In our tests against 125 nonmagnetic solids' measured gaps, HSE06 was mostly nearer where PBE0 gave under 5 eV, which averaged 0.5 too wide. PBE0 was nearer above. Beyond 6.5 eV both fell short. The DFT code gives the levels and the moments, and our own scripts find the band edges among them."}, "notes": ["The DFT code calculated the crystal as relaxed in r²SCAN, with no atom moved, in r²SCAN0, which has 25% exact exchange at every range, with the rest of exchange and correlation from r²SCAN."], "structure": {"cell": {"a": 12.17, "b": 7.077, "c": 12.15, "beta": 110.04}, "sites": [["Li", "4a", 0, 0.101, 0], ["Li", "4a", 0.2082, 0.2937, 0.6599], ["In", "4a", 0.0218, 0.4022, 0.3093], ["In", "4a", 0.344, 0.0694, 0.0046], ["Si", "4a", 0.2741, 0.2322, 0.2483], ["S", "4a", 0.0159, 0.2545, 0.4916], ["S", "4a", 0.2007, 0.2563, 0.0638], ["S", "4a", 0.2065, 0.0142, 0.7998], ["S", "4a", 0.2259, 0.4768, 0.3226], ["S", "4a", 0.3953, 0.2293, 0.6189], ["S", "4a", 0.4587, 0.2428, 0.3046]], "relaxed_in": "r²SCAN", "starting_structure": "a measured one from the Crystallography Open Database"}, "values": {"band_gap_by_r²SCAN0_in_eV": 4.22}, "notes_on_the_results": {"notes": ["Band gap (r²SCAN0): 4.22 eV, direct, at Γ. r²SCAN's own gap is 2.65 eV, and direct."]}, "run_times": {"this_calculation": ["r²SCAN0 single point with band energies (22 atoms, 24 k-points, bands at 2 k-points): 30 s on 32 vCPUs (AMD EPYC)."]}}